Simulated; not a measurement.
{"formula": "Ca3As2F", "space_group": "C2/c", "property": "refractive index and optical absorption", "method": {"name": "r²SCAN by independent particles, moved to HSE06's gap, without excitons, local fields, phonons or spin–orbit coupling", "program": "dft", "known_error": "In our tests on 54 crystals with direct gaps over 1.2 eV, it missed the refractive index measured below the gap by 3% on average, while Abbe numbers were about a quarter too high, and absorption near the edge was often only half the measured."}, "notes": ["Local fields, which are strong in a molecule or a molecular ion, would lower the index most along its bonds, and can halve the birefringence.", "The onsets share the error of HSE06's gap. In our tests on 150 semiconductors to which it gave 1 to 4 eV, HSE06 missed the measured gap by 0.3 eV on average, and was up to about 1 eV too narrow in ionic ones.", "Coordinates of k are in the reciprocal axes of the conventional cell."], "caution": "Some of these results are doubtful; see the notes after them.", "values": {"refractive_index_at_long_wavelengths": 2.59, "electronic_permittivity": 6.69, "refractive_index_at_589_nm": 2.93, "refractive_index_at_589_nm_by_polarisation": {"along b": 2.71, "at 35° from c": 2.77, "at 45° from a": 3.28}, "birefringence_at_long_wavelengths": 0.268, "birefringence_at_589_nm": 0.566, "abbe_number": null, "onset_of_direct_absorption_at_1_per_μm_eV": 1.63, "onset_above_band_gap_eV": 0.19, "onset_of_direct_absorption_at_10_per_μm_eV": 2.64, "direct_absorption_at_589_nm_per_μm": 4.2, "efficiency_of_an_ideal_solar_cell_0.5_μm_thick_by_direct_absorption_percent": 24.6}, "structure": {"cell": {"a": 6.068, "b": 13.716, "c": 13.84, "beta": 99.65}, "sites": [["Ca", "4e", 0, 0.002, 0.25], ["Ca", "4e", 0, 0.3897, 0.25], ["Ca", "8f", 0.188, 0.3145, 0.8742], ["Ca", "8f", 0.241, 0.086, 0.5194], ["As", "8f", 0.1618, 0.1991, 0.3231], ["As", "8f", 0.2393, 0.1053, 0.9251], ["F", "8f", 0.2139, 0.4968, 0.8359]], "relaxed_in": "r²SCAN", "starting_structure": "a calculated one from the Alexandria database"}, "ground_state": {"method": "r²SCAN", "program": "dft", "energy_above_hull_meV_per_atom": 66, "magnetic_order": "none"}, "notes_on_the_results": {"notes": ["Every transition is moved up by 0.40 eV, which makes the least direct gap 1.62 eV, as in HSE06. The band gap in HSE06 is 1.44 eV, and without phonons nothing is absorbed between the two.", "The transition across r²SCAN's least direct gap, at a point near k = (0.2, 0, −0.27), is weak: its Kane energy 2|p|²/m is 0.16 eV, as a mean over polarisations. The first transition at that point whose mean Kane energy is 1 eV or more lies 1.87 eV higher.", "Some polarisation reaches 1 per μm at 1.62 eV, and at 1.93 eV all of them do, a spread of 0.31 eV. The first polarisation lies along b and the last at 12° from c, 90° apart.", "Up to 9 eV, the mean ε₂, smoothed by 0.1 eV, has a peak of 10 at 4.6 eV.", "Light of 589 nm lies above the direct gap, so the index there is the real part of a complex one, which we haven't tested and which can change fast with the wavelength. The mean index rises by 0.1932 from 656 to 486 nm, for an Abbe number of 10.0, which doesn't count, since the crystal absorbs at or near those wavelengths.", "Sunlight (AM1.5G) offers 31.3 mA/cm² above the band gap of 1.44 eV, of which a film 500 nm thick on a mirror, with no reflection at its front, absorbs 23.5 by direct transitions. With only the radiative loss of a perfect absorber with that gap, a film's efficiency would be 24.6%.", "The remaining notes are on the crystal's structure and ground state.", "At its size, the gap in r²SCAN is typically 20 to 40% too narrow, by our tests, and can be under half the real one."]}, "run_times": {"this_property": ["HSE06 single point with band energies (24 atoms, 30 k-points, bands at 6 k-points): 34 s on 32 vCPUs (AMD EPYC).", "r²SCAN single point with independent-particle optics (24 atoms, 30 k-points, 299 bands, k·p interpolation between the k-points): 2.6 min on 4 vCPUs (AMD EPYC).", "r²SCAN single point with independent-particle optics (24 atoms, 30 k-points, 1 k-point for the optics, 95 empty bands): 34 s on 4 vCPUs (AMD EPYC).", "Together these used 31 vCPU-minutes."]}}